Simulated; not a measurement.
{"material": "A free film of polar orthorhombic (Pca2₁) Hf0.5Zr0.5O2 with (001) faces, 4 layers of cations thick, at its crystal's own lattice, with 2 × (O replaced by 2 F) on each face of the cell", "series": ["A free film of polar orthorhombic (Pca2₁) Hf0.5Zr0.5O2 with (001) faces, 4 layers of cations thick, at its crystal's own lattice, with both faces ended alike. What changes is the ending.", "A free film of polar orthorhombic (Pca2₁) Hf0.5Zr0.5O2 with (001) faces, at its crystal's own lattice, with 2 × (O replaced by 2 F) on each face of the cell. What changes is the thickness.", "A free film of a compound in the phase polar orthorhombic (Pca2₁) with (001) faces, 4 layers of cations thick, at its crystal's own lattice, with 2 × (O replaced by 2 F) on each face of the cell. What changes is the compound.", "A free film of Hf0.5Zr0.5O2 with faces that come from the fluorite cube's {100}, 4 layers of cations thick, at its crystal's own lattice, with 2 × (O replaced by 2 F) on each face of the cell. What changes is the phase and its face."], "method": "Plane-wave PAW DFT in VASP 6.6.1, with static nuclei and a 600 eV cutoff, on a neutral periodic film of Zr4Hf4O12F8 with 14 Å of vacuum and a dipole correction. It was cut from the crystal's r²SCAN+rVV10 structure (indexed on a cell of 5.249, 5.038 and 5.061 Å at 90.0°, 90.0° and 90.0°), with a face of 5.038 × 5.249 Å at 90.0°. Hf and Zr fill alternate planes, which cross the film. Energies are on a 2×2 k-mesh that is shifted off Γ. Levels are on a 2×2 one with Γ, which can miss a band's edge, and so are HSE06's energies, as differences from r²SCAN+rVV10's. One-shot HSE06 is HSE06's energy and levels on r²SCAN+rVV10's orbitals, without self-consistency. There is no vibrational energy, substrate or electrode. The learned potential PET-MAD, with an electrostatic term of ours, relaxed 1038 arrangements of a face on 1 cut of the crystal, with the inside held, and then 44 whole films. With its steps, r²SCAN+rVV10 relaxed 2 structures, and this is the lowest. The others ended +0.00 eV from it. One that only DFT keeps may have little or no barrier against leaving its phase. No larger cell was searched, and no other phase unless the film fell into it. Every atom was free, with no symmetry. The other functionals' values are single points on that structure and on its crystal's. By our own marks, a film keeps its phase if at most a twentieth of its middle layers' bonds break, as few are new, and as vectors they lie within 0.35 Å of the crystal's on average. A bond that moves by over 1.2 Å counts as broken.", "known_errors": ["We have no measured energy for this sort of ending.", "The crystals' ionisation energies in HSE06, one-shot or self-consistent, against 9 from photoemission on oxides and GaN: 7% off on average (our mark is 10%), and 3 are too large in size; the changes between them are 71% off (mark 50%), and 24 of 27 go the right way. This missed our marks.", "A search with twice the effort, from another seed, found a lower form, by over 0.02 J/m², in 3 of 34 films with an ending or moved ions that keep their phase. The largest gain was 0.09 J/m², or 8% of their mean surface energy.", "The records give the forms so found, but a film with no such start may have missed as much.", "In PBEsol, Quantum ESPRESSO's energies for each area differ from VASP's by 1.1% on average, in 82 of our bare films.", "On average over the 306 of our bare Hf0.5Zr0.5O2 films that had both, one-shot HSE06 differs from self-consistent HSE06 by 0.2% in the energy for each area, +0.05 eV (+0.6%) in the ionisation energy and +0.13 eV (+2.4%) in the gap."], "doubts": ["Some of these results are doubtful; see the notes after them."], "thickness_at_the_crystal's_density_nm": 1.01, "r²SCAN+rVV10_phase": "Of the 42 bonds that its middle has as cut, it has broken 4, and it has made 2 new. As vectors they lie 0.66 Å from the crystal's. The coordination there is 6.7. So it has left its phase, as it was cut. Of the compound's crystals that we calculated, each turned and strained to fit, the nearest to its middle is monoclinic (P2₁/c), with the atoms a root-mean-square 0.19 Å off, and the next is non-polar orthorhombic (Pbcn), at 0.32 Å. That is no close fit.", "energies": {"about": "The film's energy over that of its crystal and the gases, for the area of its two faces, so it's their mean. The cell takes up 8 HF and gives off 4 H2O, as free molecules at 0 K.", "excess_energy_J_per_m2": {"r²SCAN+rVV10": -1.436, "r²SCAN": -1.6, "PBEsol": -1.369, "LDA": -1.549, "one-shot HSE06": -1.502, "HSE06": -1.507}, "the_compound's_usual_phase": "monoclinic (P2₁/c)", "the_film's_energy_over_that_phase's_crystal_and_the_gases_meV_per_cation": {"r²SCAN+rVV10": -553.2, "r²SCAN": -604.8, "PBEsol": -509.0, "LDA": -595.3, "one-shot HSE06": -553.2, "HSE06": -554.9}, "its_own_crystal's_part_of_that_meV_per_cation": {"r²SCAN+rVV10": 39.3, "r²SCAN": 55.3, "PBEsol": 55.8, "LDA": 43.9, "one-shot HSE06": 66.7, "HSE06": 67.1}, "coverage": "7.56 × (O replaced by 2 F) per nm²", "energy_of_the_change_from_the_bare_film_eV": {"for": "each (O replaced by 2 F)", "r²SCAN+rVV10": -2.664, "r²SCAN": -2.565, "PBEsol": -2.331, "LDA": -2.733, "one-shot HSE06": -2.361, "HSE06": -2.364, "methods_agree_on_the_sign": "yes"}}, "r²SCAN+rVV10_stress": {"about": "The film's stress beyond its crystal's, as the mean of its two faces. It's positive where a face would shrink, and x is along the cell's first axis.", "excess_stress_N_per_m": {"xx": -2.98, "yy": -3.83, "xy": -0.01}}, "r²SCAN+rVV10_polarisation": {"the_crystal's_bound_charge_by_formal_charges": "0.91 e on each face of the cell (55 μC/cm²), positive on the bottom"}, "levels_eV": {"the_top's_vacuum_over_the_bottom's": {"r²SCAN+rVV10": 0.0, "r²SCAN": 0.0, "PBEsol": 0.0, "LDA": 0.0, "HSE06": 0.0}, "about_the_edges": "Against the vacuum beside each face. The film's own edges are its last filled and first empty levels, wherever in the film they lie.", "the_film's_own_edges": {"r²SCAN+rVV10": {"top": {"ionisation_energy": 7.85, "electron_affinity": 3.26}, "bottom": {"ionisation_energy": 7.85, "electron_affinity": 3.26}, "gap": 4.59}, "one-shot HSE06": {"top": {"ionisation_energy": 8.6, "electron_affinity": 2.78}, "bottom": {"ionisation_energy": 8.6, "electron_affinity": 2.78}, "gap": 5.82}, "HSE06": {"top": {"ionisation_energy": 8.63, "electron_affinity": 2.91}, "bottom": {"ionisation_energy": 8.63, "electron_affinity": 2.91}, "gap": 5.73}}}, "r²SCAN+rVV10_structure": {"about": "Coordinations are Hoppe's effective ones, with their weighted bond lengths. An anion's charge is Bader's, with its hydrogens'. A face's anions are those down to 1.2 Å under its outer layer of cations.", "space_group_within_0.05_A": "P2_1", "its_cut_leaves_two_like_faces": false, "the_crystal": {"coordination": 6.8, "bond_A": 2.139, "bader_charge_e": 2.67, "anions": ["4 O on 3 cations at 2.11 Å, -1.33 e", "4 O on 4 cations at 2.18 Å, -1.34 e"]}, "layers_of_cations_from_the_top": {"coordination": [6.9, 6.7, 6.7, 6.9], "bond_A": [2.086, 2.12, 2.12, 2.086], "bader_charge_e": [2.77, 2.66, 2.66, 2.77]}, "spacings_between_them_A": [2.815, 2.333, 2.815], "their_changes_from_the_crystal's_percent": [11.3, -7.8, 11.3], "each_face's_anions_and_any_foreign_ones_inside": {"top": ["4 F on 2 cations at 2.11 Å, -0.75 e", "2 O on 3 cations at 2.07 Å, -1.29 e"], "bottom": ["4 F on 2 cations at 2.11 Å, -0.75 e", "2 O on 3 cations at 2.07 Å, -1.29 e"]}, "cell_A": [[5.038, 0.0, 0.0], [-0.002, 5.249, 0.0], [0.0, 0.0, 24.4]], "fractional_positions": {"F": "0.0464 0.3808 0.7138; 0.9495 0.8864 0.7136; 0.4662 0.9748 0.6918; 0.5383 0.4718 0.6918; 0.9662 0.0487 0.3082; 0.0381 0.5518 0.3082; 0.4495 0.1371 0.2864; 0.5463 0.6427 0.2862", "Zr": "0.2092 0.6781 0.6634; 0.7119 0.5086 0.5479; 0.2119 0.5149 0.4521; 0.7091 0.3454 0.3366", "Hf": "0.7902 0.1780 0.6630; 0.2886 0.0076 0.5477; 0.7886 0.0158 0.4523; 0.2901 0.8454 0.3370", "O": "0.9511 0.4787 0.6168; 0.0475 0.9799 0.6162; 0.5582 0.1968 0.5937; 0.4377 0.6977 0.5932; 0.0046 0.2437 0.5094; 0.9983 0.7476 0.5093; 0.4983 0.2759 0.4907; 0.5047 0.7797 0.4906; 0.9377 0.3258 0.4067; 0.0583 0.8267 0.4063; 0.5474 0.0436 0.3838; 0.4510 0.5447 0.3832"}}, "notes_on_the_results": {"doubts": ["This film has left the phase that it was cut from, so its values are those of what it became, and its energy for each area isn't that phase's surface energy. ", "The bare film leaves this phase, so the energy of the change from it includes that, and is only rough. "]}, "run_times": ["a crystal's r²SCAN+rVV10 relaxation in VASP, with steps from PET-MAD, 6 runs (12 to 24 atoms): 219 to 776 s each on 16 vCPUs (AMD EPYC, Intel Xeon).", "a search of the faces with the learned potential PET-MAD, 5 runs (24 to 28 atoms): 160 to 533 s each on 16 vCPUs (AMD EPYC, Intel Xeon).", "a film's r²SCAN+rVV10 relaxation in VASP, with steps from PET-MAD, 11 runs (24 to 28 atoms): 247 to 2,209 s each on 16 vCPUs (AMD EPYC, Intel Xeon).", "relaxations with the learned potential PET-MAD, 2 runs (24 to 28 atoms): 41 to 51 s each on 8 vCPUs (AMD EPYC).", "a film's single points in VASP, in r²SCAN+rVV10, r²SCAN, PBEsol and the LDA, with Bader's charges by critic2, 2 runs (24 to 28 atoms): 249 to 438 s each on 16 vCPUs (AMD EPYC, Intel Xeon).", "a film's one-shot HSE06 single point in VASP, after one in r²SCAN+rVV10, 2 runs (24 to 28 atoms): 152 to 196 s each on 16 vCPUs (AMD EPYC).", "a film's HSE06 single point in VASP, after one in r²SCAN+rVV10, 2 runs (24 to 28 atoms): 1,433 to 1,801 s each on 16 vCPUs (AMD EPYC).", "a crystal's single points in VASP, in r²SCAN+rVV10, r²SCAN, PBEsol and the LDA, with Bader's charges by critic2 (12 atoms): 192 s on 8 vCPUs (AMD EPYC).", "a crystal's one-shot HSE06 single point in VASP, after one in r²SCAN+rVV10, 3 runs (12 atoms): 125 to 210 s each on 8 vCPUs (AMD EPYC).", "a crystal's HSE06 single point in VASP, after one in r²SCAN+rVV10 (12 atoms): 576 s on 16 vCPUs (Intel Xeon).", "a crystal's single points in VASP, in r²SCAN+rVV10, r²SCAN, PBEsol and the LDA, with Bader's charges by critic2, 2 runs (12 atoms): 215 to 322 s each on 16 vCPUs (AMD EPYC).", "a crystal's HSE06 single point in VASP, after one in r²SCAN+rVV10, 2 runs (12 atoms): 929 to 1,308 s each on 32 vCPUs (AMD EPYC).", "a molecule's r²SCAN+rVV10 relaxation in VASP, and its single points in the other functionals, 2 runs (2 to 3 atoms): 457 to 496 s each on 16 vCPUs (AMD EPYC)."]}